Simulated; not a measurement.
{"formula": "Eu2Co2O2SeS", "space_group": "P3m1", "property": "relaxed structure and formation energy", "method": {"name": "r²SCAN", "program": "dft", "known_error": "On magnetic metals in our tests, it missed measured formation enthalpies by 0.08 eV per atom and volumes by 2% on average. Its competing phases and elements may have used any of our builds. Put on one zero, their energies agreed within 0.13 meV per atom in nine of ten, but about one magnetic run in fifty ended in another state."}, "notes": ["A learned potential took the relaxation's first steps, and DFT finished it. No distortion of lower symmetry was looked for, except any that an order of spins or orbitals brings, so the crystal may be unstable against one.", "The hull is built from a list of measured and predicted phases of these elements, in the same method. Most of those were relaxed by a learned potential and then loosely by DFT, which in a few left the potential's cell as it was.", "In our tests the cohesive energies of 22 transition metals missed by 0.4 eV per atom on average, and a compound carries its elements' errors in proportion.", "A label such as Eu1 counts that element's sites, in the structure's order.", "Our list of phases has no other structure of this formula, so none was compared.", "r²SCAN can make the volume of a compound of divalent Eu 5% too small.", "r²SCAN can give a metal moments that are too large, or that the real one lacks, and can choose the wrong order.", "r²SCAN puts the magnetic metals Cr, Fe and Co too low in energy beside many of their compounds, so this crystal's energy above the hull may be too high."], "caution": "Some of these results are doubtful; see the notes after them.", "structure": {"cell": {"a": 3.908, "c": 10.864}, "sites": [["Eu", "1a", 0, 0, 0], ["Eu", "1b", "1/3", "2/3", 0.4848], ["Co", "1c", "2/3", "1/3", 0.2534], ["Co", "1c", "2/3", "1/3", 0.7668], ["O", "1c", "2/3", "1/3", 0.4265], ["O", "1c", "2/3", "1/3", 0.939], ["Se", "1a", 0, 0, 0.6869], ["S", "1b", "1/3", "2/3", 0.1896]], "relaxed_in": "r²SCAN", "before_relaxation": {"source": "a calculated one from the Open Quantum Materials Database", "space_group": "P3m1", "cell": {"a": 3.909, "c": 11.078}, "sites": [["Eu", "1a", 0, 0, 0], ["Eu", "1b", "1/3", "2/3", 0.4837], ["Co", "1c", "2/3", "1/3", 0.258], ["Co", "1c", "2/3", "1/3", 0.7707], ["O", "1c", "2/3", "1/3", 0.4258], ["O", "1c", "2/3", "1/3", 0.9398], ["Se", "1a", 0, 0, 0.6862], ["S", "1b", "1/3", "2/3", 0.1918]]}}, "values": {"formation_energy_eV_per_atom": -1.875, "energy_above_hull_meV_per_atom": 7, "cohesive_energy_eV_per_atom": 5.0, "band_gap_eV": 0.0, "states_at_fermi_level_per_eV_per_atom": 0.36, "unenhanced_sommerfeld_coefficient_mJ_per_K2_per_mol_of_atoms": 0.84, "density_g_per_cm3": 6.53, "volume_Å3_per_atom": 17.96, "magnetic_order": "ferrimagnetic", "kind_of_order_is_decided_in_this_method": true, "net_moment_μB_per_formula_unit": 8.0, "dimensions_of_bonding": 3, "is_polar": true, "nearest_neighbours_Å": {"Co–O": 1.87, "Eu–O": 2.34, "Co–S": 2.36, "Co–Se": 2.42}, "neighbours": {"Eu1": "3 O at 2.35 Å, 3 S at 3.06 Å, 3 Co at 3.39 Å and 1 Se at 3.40 Å", "Eu2": "3 O at 2.34 Å, 3 Se at 3.15 Å and 1 S at 3.21 Å", "Co1": "1 O at 1.88 Å and 3 S at 2.36 Å [CoOS₃ tetrahedron]", "Co2": "1 O at 1.87 Å and 3 Se at 2.42 Å [CoOSe₃ tetrahedron]", "O1 and O2": "1 Co at 1.87 to 1.88 Å and 3 Eu at 2.34 to 2.35 Å", "Se": "3 Co at 2.42 Å and 4 Eu (3 at 3.15 and 1 at 3.40 Å)", "S": "3 Co at 2.36 Å and 4 Eu (3 at 3.06 and 1 at 3.21 Å)"}, "shortest_distances_of_other_pairs_Å": {"Eu–Co": 3.38, "Eu–Eu": 3.91, "Co–Co": 3.91}, "lowest_mixture_of_other_formulas": [{"formula": "Eu3O3Se", "space_group": "C2/m", "share_of_atoms": 0.583, "formation_energy_eV_per_atom": -2.963, "structure_is_by_analogy": true}, {"formula": "CoS", "space_group": "F-43m", "share_of_atoms": 0.25, "formation_energy_eV_per_atom": -0.51, "structure_is_from": "our own calculations"}, {"formula": "CoSe", "space_group": "F-43m", "share_of_atoms": 0.083, "formation_energy_eV_per_atom": -0.304, "structure_is_by_analogy": true}, {"formula": "Co", "share_of_atoms": 0.083}], "energy_above_that_mixture_meV_per_atom": 7}, "notes_on_the_results": {"notes": ["The states at the Fermi level are averaged over about 0.1 eV. Its bands overlap so little that this average may be what gives it most of them, so they and the Sommerfeld coefficient are only rough.", "Through its 3 O, 1 Se and 3 S, Eu1 shares edges with 6 Eu and 6 Co, and corners with 6 Eu and 3 Co. Through its 3 O, 3 Se and 1 S, Eu2 shares edges with 6 Eu and 6 Co, and corners with 6 Eu and 3 Co. Through its 1 O and 3 S, Co1 shares edges with 6 Eu, and corners with 3 Eu and 6 Co (Co–S–Co 112°). Through its 1 O and 3 Se, Co2 shares edges with 6 Eu, and corners with 3 Eu and 6 Co (Co–Se–Co 108°).", "The formation energy is relative to distorted bcc Eu (antiferromagnetic in r²SCAN), ferromagnetic fcc Co (lower in r²SCAN than its usual form), O₂ molecules, trigonal Se and orthorhombic S₈.", "Any gap is under 0.05 eV, as the valence and conduction bands touch or nearly do. r²SCAN puts europium's filled 4f states too high, which often closes a gap, and then makes its magnetic order unreliable. In that functional the crystal's electrons nearly fill whole bands, so the real one may well be a semiconductor."]}, "run_times": {"relaxation_and_ground_state": ["The learned potential PET-OMat, first guess at the structure, which DFT may not use (8 atoms): 8 s on 4 vCPUs (Intel Xeon).", "r²SCAN single point, 14 runs (8 atoms, spin-polarised): from 16 s (72 k-points) to 54 s (400 k-points, light settings) on 4 vCPUs (Intel Xeon), summing to 9.2 min.", "r²SCAN single point, 26 runs (spin-polarised): from 12 s to 60 s (both of those: 16 atoms, 200 k-points, light settings) on 16 vCPUs, summing to 14 min.", "r²SCAN relaxation, 2 runs (8 atoms, 400 k-points, spin-polarised): 38 s (5 steps) and 43 s (6 steps) on 16 vCPUs (Intel Xeon).", "r²SCAN single point with band energies, 2 runs (8 atoms, 845 k-points, spin-polarised): 31 s (bands at 4 k-points) and 66 s (bands at 206 k-points) on 16 vCPUs (Intel Xeon).", "Together these used 5.0 vCPU-hours."]}}